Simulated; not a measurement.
{"formula": "Hf2RhZn", "space_group": "P4/mmm", "property": "plasma frequency and Fermi velocity", "method": {"name": "r²SCAN", "program": "The DFT code and BoltzTraP2 26.3.1", "known_error": "In our tests on 28 metals, its plasma frequencies missed the measured ones by 13% in the median and were mostly too high, most of all in the magnets Fe and FeSn, at 1.7 and 2.6 times the measured."}, "notes": ["BoltzTraP2 interpolated the bands from 660 irreducible k-points. The sums over the Fermi surface are at 300 K, without spin–orbit coupling. The plasma frequency is Drude's, unscreened. All electrons are taken to have one mean free path λ, which isn't calculated. Correlations that make electrons heavier are left out."], "structure": {"cell": {"a": 3.299, "c": 6.418}, "sites": [["Hf", "2g", 0, 0, 0.2453], ["Rh", "1c", 0.5, 0.5, 0], ["Zn", "1d", 0.5, 0.5, 0.5]], "relaxed_in": "r²SCAN", "starting_structure": "a calculated one from the Alexandria database"}, "values": {"plasma_frequency_eV": 4.46, "rms_fermi_velocity_1e5_m_per_s": 5.09, "resistivity_times_mean_free_path_1e-16_ohm_m2": 12.9, "lowest_plasma_frequency_eV": 4.07, "highest_plasma_frequency_eV": 4.65, "resistivity_times_mean_free_path_along_best_axis_1e-16_ohm_m2": 12.4, "resistivity_times_mean_free_path_along_worst_axis_1e-16_ohm_m2": 14.3}, "ground_state": {"method": "r²SCAN", "program": "dft", "energy_above_hull_meV_per_atom": 45, "magnetic_order": "none"}, "notes_on_the_results": {"notes": ["The plasma frequency is 4.65 eV in the ab plane and 4.07 along c, with a root mean square of 4.46. On their own k-mesh, these sums have 0.51 states per eV and atom at the Fermi level.", "The resistivity times λ is 12.4 × 10⁻¹⁶ Ω m² in the ab plane and 14.3 along c, with a harmonic mean of 12.9."]}, "run_times": {"this_property": ["r²SCAN single point with band energies, 5 runs (4 atoms, 600 k-points): from 9 s (bands at 108 k-points) to 13 s (bands at 660 k-points) on 4 vCPUs (AMD EPYC), summing to 56 s.", "BoltzTraP2, band interpolation and Boltzmann transport, 3 runs (4 atoms, 4 bands): from 5 s (108 irreducible k-points) to 7 s (256 irreducible k-points) on 4 vCPUs (AMD EPYC), summing to 18 s.", "Together these used 4.9 vCPU-minutes."]}}